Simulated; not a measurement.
{"formula": "Sr2CrF8", "space_group": "C2/m", "property": "refractive index and optical absorption", "method": {"name": "r²SCAN+U by independent particles, moved to HSE06's gap, without excitons, local fields, phonons or spin–orbit coupling", "program": "dft", "known_error": "We have no test on magnets, and in our tests on 54 other crystals with direct gaps over 1.2 eV, it missed the refractive index measured below the gap by 3% on average."}, "notes": ["The onsets share the error of HSE06's gap. In our tests on 44 magnetic insulators of 3d metals, HSE06 missed the measured gap, mostly an edge of absorption, by 0.7 eV on average, and was usually too wide.", "Coordinates of k are in the reciprocal axes of the conventional cell.", "The remaining notes are on the crystal's structure and ground state.", "In our tests on five chlorides and bromides, the gap in r²SCAN with a U was up to 1.5 eV too narrow. We have tested no fluoride, whose gap may be several eV too narrow.", "r²SCAN+U can choose the wrong magnetic order, or give one to a crystal that really has none."], "caution": "Some of these results are doubtful; see the notes after them.", "structure": {"cell": {"a": 9.916, "b": 7.504, "c": 4.685, "beta": 110.28}, "sites": [["Sr", "4i", 0.3366, 0, 0.6396], ["Cr", "2a", 0, 0, 0], ["F", "4i", 0.1114, 0, 0.7732], ["F", "4i", 0.4062, 0, 0.1901], ["F", "8j", 0.12, 0.171, 0.2487]], "relaxed_in": "r²SCAN+U (U = 1 eV on Cr)", "starting_structure": "a calculated one from the Alexandria database"}, "values": {"refractive_index_at_long_wavelengths": 1.53, "electronic_permittivity": 2.35, "refractive_index_at_589_nm": 1.55, "refractive_index_at_589_nm_by_polarisation": {"along b": 1.51, "at 45° from c": 1.54, "at 25° from a": 1.61}, "birefringence_at_long_wavelengths": 0.092, "birefringence_at_589_nm": 0.108, "abbe_number": 33, "onset_of_direct_absorption_at_1_per_μm_eV": 3.46, "onset_above_band_gap_eV": 0.45, "onset_of_direct_absorption_at_10_per_μm_eV": 4.83, "direct_absorption_at_589_nm_per_μm": 0, "efficiency_of_an_ideal_solar_cell_0.5_μm_thick_by_direct_absorption_percent": 1.0}, "ground_state": {"method": "r²SCAN+U", "program": "dft", "energy_above_hull_meV_per_atom": 17, "magnetic_order": "ferromagnetic", "kind_of_order_is_decided_in_this_method": false}, "notes_on_the_results": {"notes": ["Every transition is moved up by 2.01 eV, which makes the least direct gap 3.03 eV, as in HSE06. The band gap in HSE06 is 3.01 eV, and without phonons nothing is absorbed between the two.", "The transition across r²SCAN+U's least direct gap, at the zone-boundary point k = (1, 0, 0), is forbidden or nearly so: its Kane energy 2|p|²/m is under 0.01 eV. No transition at that point up to 3.0 eV higher has a mean Kane energy of 1 eV.", "Direct absorption that is under 1 per μm, but can still matter in a thick piece, begins at the least direct gap of 3.03 eV.", "Some polarisation reaches 1 per μm at 3.43 eV, and each has done so by 4.18 eV. But they don't all reach it at once until 5.40 eV.", "Up to 10 eV, the mean ε₂, smoothed by 0.1 eV, has 7 peaks, of which the lowest in energy and the most prominent are 0.31 at 4.0 eV, 1.1 at 5.7 eV, 2.8 at 8.5 eV and 2.9 at 9.6 eV.", "Sunlight (AM1.5G) offers 1.8 mA/cm² above the band gap of 3.01 eV, of which a film 500 nm thick on a mirror, with no reflection at its front, absorbs 0.4. With only the radiative loss of a perfect absorber with that gap, a film's efficiency would be 1.0%. That is as uncertain as the absorption near the edge.", "The shift exceeds the gap that it corrects, so the strength of the absorption near the edge is uncertain. Where that absorption is strong, the index is uncertain too, even at long wavelengths. In a magnet one shift for all transitions is crude, and those within an ion's own shell, which colour many such crystals, are missing.", "The remaining notes are on the crystal's structure and ground state.", "The magnetic order is undecided, since the lowest states are too close to rank with confidence.", "The gap depends on the order: in r²SCAN+U and on the same k-points, another state, with opposed spins and no net moment, has a gap that is 0.14 eV wider."]}, "run_times": {"this_property": ["HSE06 single point with band energies (11 atoms, 45 k-points, bands at 6 k-points, spin-polarised): 21 s on 16 vCPUs (AMD EPYC).", "r²SCAN+U single point with independent-particle optics (11 atoms, 256 k-points, 64-point k-mesh for the optics, 96 bands, k·p interpolation between the k-points, spin-polarised): 37 s on 16 vCPUs (AMD EPYC).", "r²SCAN+U single point with independent-particle optics (11 atoms, 256 k-points, 1 k-point for the optics, 30 empty bands, spin-polarised): 28 s on 16 vCPUs (AMD EPYC).", "Together these used 23 vCPU-minutes."]}}